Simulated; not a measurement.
{"material": "amorphous SiO₂/largely crystalline HfO₂ with an oxide layer of 50% C and 50% Ta", "family": "dipole layers between amorphous silica and largely crystalline hafnia", "design": {"dopant": "Ta", "codopant": "C", "share": 50}, "added_cations_1e14_per_cm2": {"C": 3.63, "Ta": 3.63}, "method": "Learned potentials made this structure. NEP89 quenched the two films, and PET-MAD relaxed them, and then, with every mass set to 25 u, melted the middle of the stack at 5000 K, held it at 3200 K for 4.5 ps, cooled it to 1400 K in 9 ps and then to 100 K, and relaxed it. r²SCAN at 500 eV (PAW, Γ point, dipole correction) then relaxed it for up to 12 steps, towards 0.12 eV/Å. Atoms tagged 0 stayed where the potentials put them, and those tagged 2 moved as one body. The undoped stacks' and crystalline oxides' values were calculated beforehand in the DFT code, with the same PAW files. A threshold shift is the vacuum step of a blank, which is the same stack with a layer of HfO₂, less this stack's. In trials with C alone, no chain of bonds joined the silica to the hafnia in 12 of 16 cells. The shift of such a cell is that of two separate faces with the oxide between them, and not of a bonded gate stack. About half of the carbon was free CO₂.", "check_against_measurements": "This method missed its check: for six elements, differences between mean shifts were 0.32 V off, where 0.25 was allowed and predicting no change gives 0.44. That supports a large change's direction, and not its size. The other quantities are unchecked.", "limits": "There is no silicon channel, gate metal or fixed charge, and the layer was put at the interface by hand. The potentials have no explicit long-range electrostatics. PET-MAD's energies favour large dipoles more than r²SCAN's do, so it probably exaggerates differences between layers. The slab's free faces can set its gap. The melt's height is fixed by an assumed volume for each oxide, which the added thickness mostly repeats.", "note": "This is one small glass. Its step scatters from glass to glass by 0.6 to 1.2 V, depending on the layer, so only the mean of many is a prediction. A state's shares are as the DFT code divides it among the atoms, and another division would give other shares.", "zero_of_the_shifts": "The blank only adds HfO₂ to HfO₂, which should shift nothing, yet its vacuum step lies 0.26 ± 0.05 V from that of the stack with no layer, for an unknown cause. So the zero of these shifts is unsure by about that much, and those from the blank were mostly more negative than the measured ones.", "threshold_shift_of_all_cells_V": {"mean": -0.28, "standard_error": 0.088, "cells": 122, "mean_from_the_stack_with_no_layer": -0.017}, "r2SCAN": {"vacuum_step_hafnia_less_silica_eV": -1.308, "slab_gap_eV": 2.892, "highest_filled_state_shares": {"O": 0.91, "Si": 0.0, "Hf": 0.08, "Ta": 0.0, "C": 0.0}, "lowest_empty_state_shares": {"O": 0.36, "Si": 0.0, "Hf": 0.08, "Ta": 0.57, "C": 0.0}, "threshold_shift_V": -0.284, "largest_force_left_eV_per_angstrom": 0.516, "dopants": {"C": {"effective_coordination_number": 2.0, "oxygen_bond_angstrom": 1.161, "share_of_its_oxygens_on_Si": 0.0, "share_of_its_oxygens_on_Hf": 0.12}, "Ta": {"effective_coordination_number": 4.87, "oxygen_bond_angstrom": 1.919, "share_of_its_oxygens_on_Si": 0.06, "share_of_its_oxygens_on_Hf": 0.78}}, "Si_O_Si_bridges": 47, "oxygens_on_one_Si": 2, "O_O_bonds": 0}, "structure_from_the_learned_potentials": {"cell_angstrom": [10.5, 10.5, 30.0], "elements": "O O O Si O O Si O O Si Si Si O O Si Si O Si O Si O Si Si Si O O Si O Si O O O Si Si O O Si O O Si O O Si O O O O O O O O O O Si O Si Si O O Si O O O O O O O O Si O O O O O O O Hf Hf Hf Hf Hf Hf O Hf O Hf O O O O Hf O Hf O O O Hf O O Hf O O O O O O Hf Hf O O O O Hf Hf O O O O O O O O O O Hf O O O O O Hf Hf Hf Hf O Hf O Hf O O O O O Hf Ta O O C C O O O O O C O O O O O O Ta C O Ta O Ta O O O", "tags": "10010000100000111011110111110010001010000100001011110011000110000111010121122221211111121222112222112211111121212121211121222121221122221212122111111111111111111111111111", "positions_angstrom": [[1.39, 10.253, 12.758], [1.394, 6.51, 7.392], [8.62, 4.161, 5.135], [0.587, 6.55, 10.861], [8.257, 10.079, 8.674], [5.277, 7.773, 5.606], [3.845, 8.242, 6.174], [9.301, 0.424, 6.573], [4.992, 8.322, 10.165], [4.896, 7.31, 8.885], [1.675, 0.043, 8.76], [8.517, 4.153, 8.262], [9.757, 8.275, 7.306], [2.667, 0.768, 7.723], [8.422, 10.028, 10.29], [7.088, 2.316, 11.002], [5.763, 2.357, 11.936], [6.628, 7.547, 6.46], [4.35, 5.912, 9.544], [2.967, 0.127, 12.964], [4.074, 2.093, 9.908], [7.542, 7.689, 12.033], [4.367, 3.67, 6.177], [4.645, 8.18, 11.754], [9.944, 9.995, 10.844], [9.982, 5.58, 11.579], [8.504, 5.006, 11.164], [0.995, 7.967, 11.573], [2.022, 5.938, 6.009], [6.277, 7.185, 8.027], [6.025, 8.069, 12.639], [3.202, 4.806, 6.043], [3.911, 0.792, 6.712], [8.727, 9.536, 7.224], [6.542, 2.644, 9.485], [3.847, 7.892, 7.778], [0.905, 9.587, 11.362], [3.892, 2.138, 5.754], [4.679, 3.568, 7.767], [0.535, 7.675, 8.112], [0.061, 2.708, 6.303], [8.111, 3.471, 11.573], [7.195, 4.681, 5.805], [7.486, 8.92, 6.392], [1.434, 8.998, 8.356], [0.747, 5.16, 5.292], [7.766, 8.608, 10.727], [3.81, 9.864, 5.932], [10.451, 7.028, 9.461], [7.75, 0.842, 10.963], [8.452, 8.078, 13.268], [3.31, 1.61, 12.424], [7.202, 4.192, 7.343], [10.064, 4.243, 5.954], [7.446, 6.101, 11.713], [3.507, 5.585, 10.915], [5.148, 2.332, 8.695], [7.341, 6.294, 5.744], [0.371, 0.977, 8.559], [4.22, 2.549, 11.469], [1.97, 10.336, 10.339], [2.702, 7.331, 5.42], [9.688, 4.899, 7.406], [8.979, 2.593, 8.379], [5.714, 4.137, 5.327], [1.917, 5.664, 10.641], [3.835, 4.131, 11.54], [8.346, 5.011, 9.575], [9.943, 1.676, 7.428], [3.86, 6.778, 11.972], [5.21, 1.019, 7.708], [3.869, 9.47, 12.289], [9.931, 0.881, 24.865], [4.653, 1.563, 19.209], [9.924, 1.948, 20.988], [1.182, 3.274, 22.85], [2.934, 4.692, 23.331], [1.181, 2.029, 24.437], [8.187, 7.274, 24.44], [3.029, 5.66, 19.509], [6.434, 4.693, 23.33], [8.089, 2.844, 20.706], [3.614, 8.464, 16.799], [8.15, 8.205, 20.641], [0.358, 2.55, 12.048], [2.894, 0.51, 19.543], [6.473, 6.995, 21.079], [8.193, 8.523, 22.858], [2.994, 5.46, 17.122], [1.183, 5.802, 23.05], [9.934, 9.938, 23.343], [1.185, 8.524, 22.857], [1.155, 3.084, 20.711], [10.068, 7.174, 20.925], [9.937, 8.57, 24.82], [2.933, 8.572, 24.813], [8.183, 2.027, 24.435], [2.931, 3.324, 24.806], [1.31, 6.927, 19.22], [6.5, 5.474, 19.616], [9.932, 3.323, 24.811], [4.682, 0.554, 23.047], [9.902, 9.693, 21.19], [9.327, 9.045, 18.778], [6.459, 9.666, 21.191], [3.102, 7.138, 20.906], [4.846, 8.215, 20.773], [7.094, 8.769, 14.65], [4.685, 5.806, 23.042], [1.158, 1.672, 19.235], [6.43, 3.323, 24.801], [2.896, 4.479, 21.155], [2.931, 9.94, 23.34], [6.273, 0.328, 19.395], [2.938, 6.129, 24.859], [6.414, 4.343, 21.247], [8.185, 0.55, 23.051], [9.932, 4.517, 21.031], [4.688, 4.394, 19.276], [6.374, 1.826, 20.953], [2.932, 0.884, 24.862], [2.013, 6.098, 15.127], [1.18, 0.552, 23.052], [4.68, 3.28, 22.847], [6.432, 9.941, 23.339], [8.16, 1.074, 19.318], [6.434, 6.13, 24.858], [2.898, 1.958, 21.011], [8.188, 3.274, 22.849], [8.185, 5.803, 23.047], [10.078, 0.432, 19.592], [4.676, 2.964, 20.74], [4.681, 2.03, 24.431], [4.686, 7.276, 24.437], [9.933, 6.128, 24.863], [9.934, 4.689, 23.335], [6.074, 7.673, 16.094], [1.184, 7.275, 24.442], [9.718, 1.786, 17.101], [6.436, 8.572, 24.811], [2.918, 9.71, 21.251], [4.684, 8.528, 22.855], [6.43, 0.883, 24.86], [1.346, 8.346, 20.761], [5.465, 8.524, 17.615], [4.869, 6.884, 18.949], [3.857, 2.978, 15.332], [9.42, 2.787, 16.587], [4.925, 3.21, 15.727], [0.842, 9.045, 16.34], [4.412, 9.498, 19.26], [1.29, 9.664, 19.262], [7.846, 4.011, 19.14], [10.336, 1.831, 14.189], [0.093, 2.186, 13.114], [3.136, 0.03, 14.577], [2.782, 0.622, 17.415], [9.149, 3.789, 16.084], [9.992, 6.376, 17.537], [1.192, 4.493, 19.187], [6.601, 10.47, 14.401], [2.553, 9.832, 16.216], [2.494, 5.778, 16.118], [5.939, 10.283, 17.363], [9.865, 8.207, 17.211], [5.975, 3.491, 16.125], [10.174, 5.83, 19.532], [6.83, 8.65, 19.036], [8.594, 8.658, 16.046], [8.3, 6.495, 19.417]]}, "structure_after_r2SCAN": {"cell_angstrom": [10.5, 10.5, 30.0], "elements": "O O O Si O O Si O O Si Si Si O O Si Si O Si O Si O Si Si Si O O Si O Si O O O Si Si O O Si O O Si O O Si O O O O O O O O O O Si O Si Si O O Si O O O O O O O O Si O O O O O O O Hf Hf Hf Hf Hf Hf O Hf O Hf O O O O Hf O Hf O O O Hf O O Hf O O O O O O Hf Hf O O O O Hf Hf O O O O O O O O O O Hf O O O O O Hf Hf Hf Hf O Hf O Hf O O O O O Hf Ta O O C C O O O O O C O O O O O O Ta C O Ta O Ta O O O", "tags": "10010000100000111011110111110010001010000100001011110011000110000111010121122221211111121222112222112211111121212121211121222121221122221212122111111111111111111111111111", "positions_angstrom": [[1.4, 10.312, 12.78], [1.394, 6.51, 7.392], [8.62, 4.161, 5.135], [0.573, 6.59, 10.892], [8.257, 10.079, 8.674], [5.277, 7.773, 5.606], [3.845, 8.242, 6.174], [9.301, 0.424, 6.573], [4.978, 8.355, 10.156], [4.896, 7.31, 8.885], [1.675, 0.043, 8.76], [8.517, 4.153, 8.262], [9.757, 8.275, 7.306], [2.667, 0.768, 7.723], [8.434, 10.048, 10.3], [7.084, 2.335, 11.004], [5.753, 2.363, 11.928], [6.628, 7.547, 6.46], [4.328, 5.936, 9.554], [2.97, 0.23, 12.968], [4.065, 2.131, 9.894], [7.518, 7.728, 12.099], [4.367, 3.67, 6.177], [4.657, 8.255, 11.763], [9.959, 10.054, 10.853], [9.949, 5.625, 11.59], [8.47, 5.051, 11.165], [0.966, 8.012, 11.602], [2.022, 5.938, 6.009], [6.277, 7.185, 8.027], [6.025, 8.158, 12.639], [3.202, 4.806, 6.043], [3.911, 0.792, 6.712], [8.727, 9.536, 7.224], [6.539, 2.657, 9.483], [3.847, 7.892, 7.778], [0.912, 9.633, 11.385], [3.892, 2.138, 5.754], [4.679, 3.568, 7.767], [0.535, 7.675, 8.112], [0.061, 2.708, 6.303], [8.093, 3.508, 11.575], [7.195, 4.681, 5.805], [7.486, 8.92, 6.392], [1.434, 8.998, 8.356], [0.747, 5.16, 5.292], [7.815, 8.638, 10.792], [3.81, 9.864, 5.932], [10.468, 7.036, 9.469], [7.75, 0.867, 10.948], [8.482, 8.011, 13.332], [3.254, 1.695, 12.351], [7.202, 4.192, 7.343], [10.064, 4.243, 5.954], [7.411, 6.144, 11.715], [3.507, 5.644, 10.943], [5.148, 2.332, 8.695], [7.341, 6.294, 5.744], [0.371, 0.977, 8.559], [4.224, 2.606, 11.442], [1.978, 10.34, 10.338], [2.702, 7.331, 5.42], [9.688, 4.899, 7.406], [8.979, 2.593, 8.379], [5.714, 4.137, 5.327], [1.909, 5.705, 10.715], [3.867, 4.189, 11.544], [8.337, 5.024, 9.57], [9.943, 1.676, 7.428], [3.875, 6.844, 11.981], [5.21, 1.019, 7.708], [3.87, 9.543, 12.328], [10.249, 1.919, 25.054], [4.955, 2.628, 19.341], [10.266, 2.935, 21.178], [1.5, 4.312, 23.038], [3.252, 5.729, 23.519], [1.5, 3.067, 24.625], [8.506, 8.311, 24.629], [3.282, 6.694, 19.712], [6.752, 5.73, 23.518], [8.477, 3.89, 20.921], [4.0, 9.324, 17.022], [8.472, 9.325, 20.825], [0.495, 2.674, 11.524], [3.206, 1.525, 19.665], [6.778, 8.076, 21.277], [8.511, 9.561, 23.046], [3.256, 6.468, 17.361], [1.502, 6.84, 23.238], [10.253, 10.975, 23.532], [1.503, 9.561, 23.045], [1.495, 4.082, 20.907], [10.285, 8.141, 21.148], [10.256, 9.608, 25.008], [3.251, 9.61, 25.002], [8.501, 3.064, 24.624], [3.25, 4.362, 24.994], [1.48, 7.915, 19.434], [6.836, 6.61, 19.862], [10.25, 4.36, 24.999], [5.001, 1.591, 23.235], [10.202, 10.705, 21.359], [9.638, 10.076, 18.95], [6.76, 10.758, 21.368], [3.374, 8.177, 21.057], [5.111, 9.311, 20.953], [7.541, 9.078, 14.804], [5.003, 6.844, 23.23], [1.474, 2.708, 19.372], [6.749, 4.361, 24.989], [3.227, 5.495, 21.338], [3.249, 10.978, 23.528], [6.604, 1.414, 19.52], [3.256, 7.167, 25.047], [6.762, 5.385, 21.414], [8.503, 1.588, 23.239], [10.288, 5.511, 21.345], [5.033, 5.487, 19.48], [6.709, 2.913, 21.057], [3.251, 1.921, 25.05], [2.516, 7.109, 15.257], [1.499, 1.589, 23.24], [4.999, 4.317, 23.035], [6.751, 10.978, 23.527], [8.498, 2.178, 19.46], [6.753, 7.167, 25.046], [3.23, 2.967, 21.162], [8.507, 4.312, 23.037], [8.504, 6.84, 23.235], [10.403, 1.459, 19.709], [4.99, 4.017, 20.902], [5.0, 3.067, 24.619], [5.004, 8.314, 24.625], [10.252, 7.165, 25.051], [10.253, 5.727, 23.523], [6.487, 8.43, 16.46], [1.503, 8.312, 24.63], [10.23, 1.915, 17.206], [6.754, 9.609, 24.999], [3.242, 10.721, 21.414], [5.002, 9.566, 23.043], [6.749, 1.921, 25.048], [1.586, 9.344, 20.943], [5.82, 9.523, 17.804], [5.208, 7.969, 19.187], [4.962, 3.401, 15.799], [10.031, 2.977, 16.735], [5.936, 3.461, 16.426], [1.222, 9.71, 16.631], [4.734, 10.566, 19.416], [1.602, 10.673, 19.462], [8.56, 5.302, 19.486], [10.848, 2.551, 13.832], [0.415, 2.608, 12.674], [3.205, 0.386, 14.569], [3.043, 1.483, 17.495], [9.851, 4.013, 16.262], [10.256, 7.192, 17.744], [1.474, 5.503, 19.432], [6.959, 10.655, 14.236], [2.851, 10.588, 16.386], [2.876, 6.804, 16.306], [6.237, 11.288, 17.474], [10.172, 9.027, 17.476], [6.913, 3.577, 17.052], [10.323, 6.748, 19.775], [7.146, 9.789, 19.233], [9.043, 9.398, 16.125], [8.555, 7.722, 19.51]]}, "run_times": ["melt and quench of 2 cells with the learned potential PET-MAD, 64 runs (170 atoms): 2,721 to 7,234 s each on 4 vCPUs (AMD EPYC, Intel Xeon).", "r²SCAN relaxation, 125 runs (170 atoms): 143 to 1,451 s each on 16 vCPUs (AMD EPYC, Intel Xeon).", "HSE06 single point, 4 runs (170 atoms): 526 to 774 s each on 16 vCPUs (AMD EPYC, Intel Xeon)."]}